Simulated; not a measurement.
{"formula": "SrCo3(P2O7)2", "space_group": "P2_1/c", "property": "magnetic ground state among collinear orders", "method": {"name": "r²SCAN+U (U = 2.3 eV on Co)", "program": "dft", "known_error": "On oxides and halides with a U in our tests, it told rightly whether a magnet has a net moment or is an antiferromagnet in 158 of 184, missed measured ordered moments by 0.3 μB on average, and gave an order to 10 of 11 that really have none. Its competing phases and elements may have used one too. Put on one zero, their energies agreed within 0.13 meV per atom in nine of ten, but about one magnetic run in fifty ended in another state."}, "notes": ["The moments are spins alone, and a site's is that within a sphere whose radius is about 0.4 of its atom's shortest bond.", "A label such as Co1 counts that element's sites, in the structure's order.", "In our tests on oxides, the gap in r²SCAN with a U missed measured ones by 0.5 eV on average, and was about as often too wide as too narrow."], "caution": "Some of these results are doubtful; see the notes after them.", "structure": {"cell": {"a": 7.483, "b": 7.739, "c": 9.539, "beta": 112.11}, "sites": [["Sr", "2a", 0, 0, 0], ["Co", "2b", 0.5, 0, 0], ["Co", "4e", 0.3137, 0.1257, 0.4731], ["P", "4e", 0.1037, 0.0571, 0.7022], ["P", "4e", 0.3889, 0.704, 0.1941], ["O", "4e", 0.098, 0.5164, 0.8051], ["O", "4e", 0.122, 0.1784, 0.5843], ["O", "4e", 0.1832, 0.629, 0.179], ["O", "4e", 0.2295, 0.1161, 0.8642], ["O", "4e", 0.3438, 0.6242, 0.6125], ["O", "4e", 0.4735, 0.5776, 0.1134], ["O", "4e", 0.5003, 0.711, 0.3646]], "relaxed_in": "r²SCAN+U (U = 2.3 eV on Co)", "starting_structure": "a measured one from the Crystallography Open Database"}, "values": {"magnetic_order": "antiferromagnetic", "kind_of_order_is_decided_in_this_method": true, "net_moment_μB_per_formula_unit": 0.0, "site_moments_μB": {"Co1": [2.64, -2.64], "Co2": [2.65, -2.65], "O4": [0.03, -0.03], "O6": [0.04, -0.04], "O7": [0.04, -0.04]}, "list_of_orders": [{"order": "the ground state's order (spins opposed in none of the Co1–Co2 pairs at 3.18 Å, all at 4.78 Å and none of the Co2–Co2 pairs at 5.28 Å)", "energy_meV_per_magnetic_atom": -2.2}, {"order": "spins opposed in none of the Co1–Co2 pairs at 3.18 Å, all at 4.78 Å and all of the Co2–Co2 pairs at 5.28 Å", "energy_meV_per_magnetic_atom": -1.3}, {"order": "spins opposed in 1/4 of the Co1–Co2 pairs at 3.18 Å, 3/4 at 4.78 Å and half of the Co2–Co2 pairs at 5.28 Å", "energy_meV_per_magnetic_atom": -1.2}, {"order": "spins opposed in all of the Co1–Co2 pairs at 3.18 Å, all at 4.78 Å and none of the Co2–Co2 pairs at 5.28 Å", "energy_meV_per_magnetic_atom": -0.3}, {"order": "parallel spins", "energy_meV_per_magnetic_atom": 0}]}, "ground_state": {"method": "r²SCAN+U", "program": "dft", "energy_above_hull_meV_per_atom": 0}, "notes_on_the_results": {"notes": ["By their coarse meshes of k-points, the list's energies can be several meV off.", "Spins are parallel out to 3.28 Å, and opposed in all of the Co1–Co2 pairs at 4.78 Å and in none at 5.02 Å. The spins form alternating (001) layers, 4.4 Å apart.", "This is the lowest state found from 19 collinear starts. The list's distances and energies, per Co, are from rougher runs with fewer k-points, on the structure relaxed from parallel spins. With the full k-points, and relaxed only where that promised a gain, this state lies 2.2 meV per Co below parallel spins. Relaxing this order promised next to no gain, so its structure is the one to which the parallel start relaxed. The list leaves out further states, from −1.0 up.", "The electrons with a U may settle in several states, and this is the lowest that a search found in this cell. A run that starts from free atoms' orbitals, with high parallel spins, ends instead in another insulating state. Before DFT's relaxation, which may have begun from a structure that a learned potential had relaxed, that lies 4 meV per atom above the lowest state that a search of the orbitals finds."]}}